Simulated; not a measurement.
{"formula": "MnMoF5", "space_group": "C2/c", "property": "magnetic ground state among collinear orders", "method": {"name": "r²SCAN+U (U = 1.7 eV on Mn and 2.7 eV on Mo)", "program": "dft", "known_error": "On oxides and halides with a U in our tests, it told rightly whether a magnet has a net moment or is an antiferromagnet in 158 of 184, missed measured ordered moments by 0.3 μB on average, and gave an order to 10 of 11 that really have none. Its competing phases and elements may have used any of our builds. Put on one zero, their energies agreed within 0.13 meV per atom in nine of ten, but about one magnetic run in fifty ended in another state."}, "notes": ["The moments are spins alone, and a site's is that within a sphere whose radius is about 0.4 of its atom's shortest bond. That holds only a third to three quarters of a 4d or 5d ion's spin.", "The gap in r²SCAN+U may be too narrow, but a U on Mo or W can also open a gap in a crystal that is really a metal."], "caution": "Some of these results are doubtful; see the notes after them.", "values": {"magnetic_order": "ferrimagnetic", "kind_of_order_is_decided_in_this_method": false, "net_moment_μB_per_formula_unit": 2.0, "magnetisation_T": 0.23, "site_moments_μB": {"Mn": 4.16, "Mo": -1.7}, "list_of_orders": [{"order": "the ground state's order (spins opposed in all of the Mn–Mo pairs at 3.65 Å, none of the Mo–Mo pairs at 3.84 Å, none of the Mn–Mn pairs at 3.86 Å, all of the Mn–Mo pairs at 3.97 Å, all at 4.04 Å and none of the Mn–Mn pairs at 5.36 Å)", "energy_meV_per_magnetic_atom": -6.8}, {"order": "spins opposed in none of the Mn–Mo pairs at 3.65 Å, none of the Mo–Mo pairs at 3.84 Å, all of the Mn–Mn pairs at 3.86 Å, all of the Mn–Mo pairs at 3.97 Å, half at 4.04 Å and half of the Mn–Mn pairs at 5.36 Å", "energy_meV_per_magnetic_atom": -6.7}, {"order": "spins opposed in none of the Mn–Mo pairs at 3.65 Å, none of the Mo–Mo pairs at 3.84 Å, none of the Mn–Mn pairs at 3.86 Å, none of the Mn–Mo pairs at 3.97 Å, all at 4.04 Å and all of the Mn–Mn pairs at 5.36 Å", "energy_meV_per_magnetic_atom": -5.7}, {"order": "parallel spins", "energy_meV_per_magnetic_atom": 0}]}, "structure": {"cell": {"a": 8.867, "b": 6.576, "c": 7.69, "beta": 114.87}, "sites": [["Mn", "4e", 0, 0.4735, 0.25], ["Mo", "4a", 0, 0, 0], ["F", "4e", 0, 0.1221, 0.25], ["F", "8f", 0.0219, 0.3062, 0.9603], ["F", "8f", 0.25, 0.4538, 0.3615]], "relaxed_in": "r²SCAN+U (U = 1.7 eV on Mn and 2.7 eV on Mo)", "starting_structure": "a calculated one from the Alexandria database"}, "ground_state": {"method": "r²SCAN+U", "program": "dft", "energy_above_hull_meV_per_atom": 38}, "notes_on_the_results": {"notes": ["By their coarse meshes of k-points, the list's energies can be several meV off.", "In a separate calculation of its elastic constants at 0 K, a strain lowered the structure's energy, so it came out mechanically unstable. These values are for it undistorted.", "The magnetic order is undecided, since the lowest states are too close to rank with confidence. One of them has opposed spins and no net moment, and the values are for another. Spins are opposed in all of the Mn–Mo pairs at 3.66 Å and in none of the Mo–Mo pairs at 3.84 Å. The pairs that F bridges at over 140° are Mn–F–Mo at 3.96 Å (143°) and 4.03 Å (166°), all opposed.", "This is the lowest state found from 11 collinear starts. The list's distances and energies, per Mn or Mo atom, are from rougher runs with fewer k-points, on the structure relaxed from parallel spins. With the two compared states relaxed and with the full k-points, this state lies 7.2 meV per Mn or Mo atom below parallel spins. The gap depends on the order: in r²SCAN+U and on the same k-points, another state, with opposed spins and no net moment, has a gap that is 0.10 eV wider. The list leaves out further states, from −4.8 up."]}}